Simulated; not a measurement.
{"formula": "Ti3Pt2Au", "space_group": "P4/mmm", "property": "relaxed structure and formation energy", "method": {"name": "r²SCAN", "program": "dft", "known_error": "On alloys and other crystals with few anions or none in our tests, it missed measured formation enthalpies by 0.05 eV per atom and volumes by 1.5% on average. Its competing phases and elements may have used any of our builds. Put on one zero, their energies agreed within 0.13 meV per atom in nine of ten, but about one magnetic run in fifty ended in another state."}, "notes": ["A learned potential took the relaxation's first steps, and DFT finished it. No distortion of lower symmetry was looked for, except any that an order of spins or orbitals brings, so the crystal may be unstable against one.", "The values with spin–orbit coupling rest on a further run, with no atom moved and the spins started along c. All the others leave it out.", "The hull is built from a list of measured and predicted phases of these elements, in the same method. Most of those were relaxed by a learned potential and then loosely by DFT, which in a few left the potential's cell as it was.", "In our tests the cohesive energies of 22 transition metals missed by 0.4 eV per atom on average, and a compound carries its elements' errors in proportion.", "The states at the Fermi level are averaged over about 0.1 eV.", "A label such as Ti1 counts that element's sites, in the structure's order.", "The formation energy is relative to ω-Ti (lower in r²SCAN than its usual form), fcc Pt and fcc Au.", "Our list of phases has no other structure of this formula, so none was compared.", "r²SCAN can give a metal moments that are too large, or that the real one lacks, and can choose the wrong order."], "caution": "Some of these results are doubtful; see the notes after them.", "structure": {"cell": {"a": 2.841, "c": 11.785}, "sites": [["Ti", "1a", 0, 0, 0], ["Ti", "2g", 0, 0, 0.3254], ["Pt", "2h", 0.5, 0.5, 0.1637], ["Au", "1d", 0.5, 0.5, 0.5]], "relaxed_in": "r²SCAN", "before_relaxation": {"source": "a calculated one from the Alexandria database", "space_group": "P4/mmm", "cell": {"a": 2.851, "c": 11.85}, "sites": [["Ti", "1a", 0, 0, 0], ["Ti", "2g", 0, 0, 0.3243], ["Pt", "2h", 0.5, 0.5, 0.1636], ["Au", "1d", 0.5, 0.5, 0.5]]}}, "values": {"formation_energy_eV_per_atom": -0.796, "energy_above_hull_meV_per_atom": 34, "cohesive_energy_eV_per_atom": 5.6, "band_gap_eV": 0.0, "states_at_fermi_level_per_eV_per_atom": 0.67, "unenhanced_sommerfeld_coefficient_mJ_per_K2_per_mol_of_atoms": 1.59, "density_g_per_cm3": 12.76, "volume_Å3_per_atom": 15.85, "magnetic_order": "antiferromagnetic", "kind_of_order_is_decided_in_this_method": false, "net_moment_μB_per_formula_unit": 0.0, "formation_energy_with_spin_orbit_eV_per_atom": -0.804, "band_gap_with_spin_orbit_eV": 0.0, "states_at_fermi_level_with_spin_orbit_per_eV_per_atom": 0.69, "dimensions_of_bonding": 3, "is_polar": false, "nearest_neighbours_Å": {"Ti–Pt": 2.77, "Au–Au": 2.84}, "neighbours": {"Ti1": "8 Pt at 2.79 Å and 4 Ti at 2.84 Å [cuboctahedron]", "Ti2": "4 Pt at 2.77 Å, 4 Ti at 2.84 Å and 4 Au at 2.88 Å [cuboctahedron]", "Pt": "8 Ti (4 at 2.77 and 4 at 2.79 Å) and 4 Pt at 2.84 Å [cuboctahedron]", "Au": "4 Au at 2.84 Å and 8 Ti at 2.88 Å [cuboctahedron]"}, "shortest_distances_of_other_pairs_Å": {"Pt–Au": 3.96}, "lowest_mixture_of_other_formulas": [{"formula": "TiPt", "space_group": "P2_1/m", "share_of_atoms": 0.417, "formation_energy_eV_per_atom": -1.005, "structure_is_by_analogy": true}, {"formula": "Ti5Pt3", "space_group": "P-4m2", "share_of_atoms": 0.333, "formation_energy_eV_per_atom": -0.866, "structure_is_by_analogy": true}, {"formula": "TiAu2", "space_group": "Cmcm", "share_of_atoms": 0.25, "formation_energy_eV_per_atom": -0.489, "structure_is_from": "our own calculations"}], "energy_above_that_mixture_meV_per_atom": 34}, "notes_on_the_results": {"notes": ["The magnetic order is undecided, since the lowest states are too close to rank with confidence."]}, "run_times": {"relaxation_and_ground_state": ["The learned potential PET-MAD, first guess at the structure, which DFT may not use (6 atoms): 13 s on 4 vCPUs (AMD EPYC).", "r²SCAN single point, 16 runs: from 7 s (6 atoms, 98 k-points, spin-polarised) to 43 s (12 atoms, 216 k-points, spin-polarised, light settings) on 4 vCPUs, summing to 5.5 min.", "r²SCAN single point (12 atoms, 576 k-points, spin-polarised): 27 s on 16 vCPUs (Intel Xeon).", "r²SCAN relaxation, 5 runs (spin-polarised): from 8 s (6 atoms, 1,152 k-points, 5 steps) to 37 s (12 atoms, 576 k-points, 4 steps) on 16 vCPUs, summing to 97 s.", "r²SCAN single point, 4 runs (12 atoms, spin-polarised, light settings): from 99 s to 5.3 min (both of those: 216 k-points) on 4 vCPUs, summing to 12 min.", "r²SCAN single point with band energies (12 atoms, 576 k-points, bands at 126 k-points, spin-polarised): 56 s on 16 vCPUs (Intel Xeon).", "r²SCAN single point with density of states (12 atoms, 98 k-points, 784-point k-mesh for the density of states, spin-polarised): 17 s on 16 vCPUs (Intel Xeon).", "r²SCAN+SOC single point with density of states (12 atoms, 98 k-points, 784-point k-mesh for the density of states): 76 s on 16 vCPUs (Intel Xeon).", "Together these used 2.4 vCPU-hours."]}}